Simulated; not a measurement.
{"fragment": "NbI5", "formula": "NbI5", "covered_by": "I*, 8 in the cell, or 5.2 a nm²", "face": "NbSi₂(10-12)", "about": "Part of a network of reactions for the thermal atomic layer deposition of NbSi2 on itself. The slab was cut from the crystal at rev-vdW-DF2's lattice (a = 4.810, c = 6.607 Å), and is 7.6 Å thick, with its lowest 52% of atoms held and Si outermost. In rev-vdW-DF2 it had the lowest surface energy, by only 1 to 3%, of 24 endings of 6 low-index faces that aren't polar, each in its smallest cell, at chemical potentials midway between those of the film's equilibria with its two neighbouring solids. In rev-vdW-DF2's tests of this slab with Cl, CO and an adatom, a finer k-mesh than the energies' moved an energy of adsorption by up to 0.006 eV (0.5%), a wider cell (where the site was the same) by 0.01 eV (1.0%), and more held layers by 0.03 eV (2.5%), where the percentages are of those energies' mean size.", "method": "Plane-wave PAW DFT in our DFT code. rev-vdW-DF2 made the structures and vibrations, from starts that learned potentials proposed, and r²SCAN+rVV10, optB88-vdW and RPBE are single points on those structures. optB88-vdW is close kin to rev-vdW-DF2, so their agreement shows little. RPBE has no dispersion, so it binds large fragments too weakly, to the slab and to each other. A star marks what is adsorbed. Energies are electronic, with no zero-point energy unless they say so. PET-MAD ran with D3 dispersion. The slab is Nb27Si60, with its lowest 45 atoms held, in a cell of 1.53 nm² by 30 Å, with a dipole correction. Its k-mesh is 2×2 shifted for structures and 3×3 shifted for energies, which are extrapolated from a Gaussian smearing of 0.2 eV. Each energy had a search for lower electronic states. rev-vdW-DF2's also tested for a magnet, and the other methods have spin only where it found one. In a bond or a structure the slab's atoms are marked (s) and the layer's (l), and z is from the slab's highest atom under the layer alone. Atoms count as bonded within 1.22 times the sum of their covalent radii plus 0.1 Å, and hollows of different stacking aren't told apart. Wavenumbers are with the slab held still, so by the reduced mass the stretch of a bond to one of its atoms is too low, by up to about half where that atom is much the lighter. The layer is held still too, so the stretch of a heavy atom's bond to one of its light atoms can be several times too low. The layer's copies are spectators, and whatever the equation names is added to them. Every structure has that same count, which stay whole on the slab but are arranged anew, and its energy is taken against the layer alone, as its own search arranged it, which needn't be the lowest way. What is added can squeeze the spectators into the rest of a small cell, which can cost more than on a wide face at this coverage. Only a metal atom that is added, bare or in a complex, may bond to spectators, and not if one of its ligands is their like. Any other bond to one counts as another species, and so as another step. Whether such a layer would form, or last at a process's temperature, isn't tested here.", "the_layer_alone_in_rev-vdW-DF2": {"copies_by_their_bonds": {"I to 1 Nb and 1 Si": 6, "I to 1 Si": 2}}, "known_errors": ["Against 9 binding energies of H, O and small molecules on Ru, Rh and Ir, derived from measurements, the mean absolute error was 0.33 eV (29% of the mean size) in rev-vdW-DF2, 0.49 (43%) in r²SCAN+rVV10, 0.33 (29%) in optB88-vdW and 0.29 (25%) in RPBE. In rev-vdW-DF2, all of them were too strong. RPBE's error is mostly that of NH₃ and two alkanes, which it binds too weakly or not at all. In rev-vdW-DF2, 7 differences between them of over 0.2 eV (0.61 on average) were 25% off, and 100% had the right sign. So rev-vdW-DF2 missed our pass mark (0.2 eV and 25%, with differences under 50% off and 85% right in sign). Trends between faces are barely tested. No measured case had a halogen, a precursor or a large ligand, or was on Mo or a compound.", "In all 26 whole reactions that were checked against tabulated enthalpies (of metal halides, carbonyls and RuO₄), all four methods put the way from the gaseous precursor to the film too far uphill, by a mean 1.6 to 1.9 eV a molecule (47% to 57% of the mean size). Their spread doesn't show this error, and how it's shared among the steps is unknown.", "That check is of clean faces. Among spectators only two values were checked, water's binding among O on Ru and CO's barrier to burning among O on Rh (with 0.44 of a layer, against the measured 0.5), and the mean absolute error was 0.18 eV (20% of the mean size) in rev-vdW-DF2, 0.33 (37%) in r²SCAN+rVV10, 0.18 (21%) in optB88-vdW and 0.27 (30%) in RPBE. These are too few for a pass.", "A lower arrangement may exist. A fragment that is no step's reactant has seldom had such a start.", "Of 161 random states and tops on covered faces, a search twice as long from another seed found one lower by over 0.1 eV for 29 (18%), by 1.12 eV at most, and only a higher one for 25. It found one for 1 of the 2 that had none.", "In 14 random cases with no spin in the narrower cells, VASP's r²SCAN+rVV10 gave the saddles' heights over their two ends within 0.008 eV of this program's on average (1.0% of their mean size), and 0.04 eV at worst."], "search": "The learned potential PET-MAD relaxed 112 starts, and then 96 changes to the lowest. The starts brought the free molecule down onto the layer or into a hole in it, or took its poses from the clean face, so a lower form may lie behind a barrier. Some were set aside, as it bonded to a spectator (20 starts); it broke up (11 starts); two spectators came within bonding distance (9 starts); a spectator rose out of contact with the slab (1 start). Another learned potential relaxed the lowest again. DFT relaxed 6 of the proposed structures.", "reaction": "NbI5(g) → NbI5*", "its_energy_eV": {"covered": {"rev-vdW-DF2": -1.09, "r²SCAN+rVV10": -1.24, "optB88-vdW": -1.28, "RPBE": 0.14, "range": "1.42 eV, 151% of their mean size (0.19 eV without RPBE)", "signs": "differ, but only by RPBE's"}, "clean": {"rev-vdW-DF2": -3.54, "r²SCAN+rVV10": -3.62, "optB88-vdW": -3.32, "RPBE": -1.53}}, "rise_from_the_clean_face_eV": {"rev-vdW-DF2": 2.46, "r²SCAN+rVV10": 2.37, "optB88-vdW": 2.04, "RPBE": 1.67, "range": "0.79 eV, 37% of their mean size (0.42 eV without RPBE)", "signs": "agree"}, "entrance": {"about": "A rough estimate of what it costs to get through the layer. PET-MAD pressed the molecule through the layer onto the slab and lifted it off in several ways, and DFT relaxed only the highest point of the lowest one or two, with the height of its centre held and springs that keep its bonds from stretching far, which can raise it. A point whose layer then moved by over 0.8 Å is passed over, so the easiest way in may be lower. It lay 2.6 Å from the slab. That is no saddle, it includes any rearranging of the layer, and the factor has no entropy. In rev-vdW-DF2 it takes 0.6 eV/Å to hold it there, so it's on a steep slope, and the top lies elsewhere. The layer moved by up to 0.4 Å in that relaxation, so a point further in may lie higher.", "above_the_free_molecule_eV": {"rev-vdW-DF2": 1.38, "r²SCAN+rVV10": 1.38, "optB88-vdW": 1.33, "RPBE": 3.87, "range": "2.54 eV, 128% of their mean size (0.05 eV without RPBE)", "signs": "agree"}, "°C": [200, 300, 400], "log10_Boltzmann_factor": {"rev-vdW-DF2": [-14.6, -12.1, -10.3], "r²SCAN+rVV10": [-14.7, -12.1, -10.3], "optB88-vdW": [-14.2, -11.7, -10.0], "RPBE": [-41.2, -34.0, -29.0], "range": [27.0, 22.3, 19.0], "range_without_RPBE": [0.5, 0.4, 0.3]}}, "in_rev-vdW-DF2": {"bonded": "I to 1 Si", "bonded_on_the_clean_face": "Nb to 2 Nb and 4 Si; I to 1 Nb and 1 Si; I to 1 Nb; I to 1 Si (×2)", "bonds_to_the_slab_Å": {"I3–Si(s)": [2.74]}, "own_bonds_Å": {"Nb1–I2": 2.66, "Nb1–I3": 3.02, "Nb1–I4": 2.65, "Nb1–I5": 2.67, "Nb1–I6": 2.65}, "bader_charge_e": -0.28, "bader_charges_e": {"Nb1": 1.51, "I2": -0.34, "I3": -0.4, "I4": -0.35, "I5": -0.34, "I6": -0.34}, "work_function_eV": {"the_layer_alone": 4.75, "with_it": 5.01}, "moment_of_the_cell_μB": 0.66, "wavenumbers_cm-1": "8 13 14 21 25 29 36 43 61 64 71 71 80 100 151 208 243 246", "to_the_nearest_spectators_Å": ["I6–I(l) 3.87", "I4–I(l) 3.90", "I4–I(l) 4.00"], "structure_Å": "Nb1 0.00 0.00 5.31; I2 -1.41 -2.23 5.64; I3 -0.26 -0.80 2.41; I4 -1.14 2.30 4.65; I5 0.11 0.55 7.92; I6 2.62 -0.24 5.00; Si(s) -0.59 0.31 -0.07; I(l) 3.66 -1.10 1.38; I(l) -3.68 1.38 1.84; I(l) -0.44 5.03 1.81"}, "notes": ["NbI5* is bound differently on the clean face (Nb to 2 Nb and 4 Si; I to 1 Nb and 1 Si; I to 1 Nb; I to 1 Si (×2)), so the two faces' values are of unlike states."], "doubts": ["Some of these results are doubtful; see the notes after them."], "notes_on_the_results": {"doubts": ["On PET-MAD 18 of 112 starts of NbI5* broke up, so it may split where it reaches the slab, as most of those starts put it in a ready hole in the layer. Its state is only the lowest that stayed whole.", "In rev-vdW-DF2 3 of 6 starts of NbI5* on the clean face didn't stay as they were. The lowest of those became NbI3* + 2 I*, 0.77 eV below the given state, which may be short-lived.", "On PET-MAD 36 of 112 starts of NbI5* on the clean face broke up, so it may split as it lands. Its state is only the lowest that stayed whole."]}, "run_times": ["a search for a fragment's layers with the learned potential PET-MAD (103 atoms): 1,825 s on 16 vCPUs (AMD EPYC).", "anneals by molecular dynamics, and relaxations with a learned potential, and not DFT (95 atoms): 102 s on one shared H100.", "relaxations with a learned potential, and not DFT, 2 runs (95 to 101 atoms): 1 to 2 s each on one shared H100.", "rev-vdW-DF2 relaxation of a slab in our DFT code, 10 runs (95 to 101 atoms): 98 to 2,527 s each on 16 vCPUs (AMD EPYC, Intel Xeon).", "rev-vdW-DF2 single point on a slab in our DFT code, with a search for lower electronic states, 4 runs (95 atoms): 25 to 354 s each on 16 vCPUs (AMD EPYC, Intel Xeon).", "a search for a fragment's poses with the learned potential PET-MAD (93 atoms): 840 s on 16 vCPUs (AMD EPYC).", "a search for a fragment's poses among spectators with the learned potential PET-MAD (101 atoms): 1,068 s on 16 vCPUs (AMD EPYC).", "r²SCAN+rVV10 single point on a slab in our DFT code, with a search for lower electronic states, 2 runs (95 atoms): 170 to 270 s each on 16 vCPUs (AMD EPYC, Intel Xeon).", "optB88-vdW single point on a slab in our DFT code, with a search for lower electronic states, 2 runs (95 atoms): 76 to 81 s each on 16 vCPUs (AMD EPYC, Intel Xeon).", "RPBE single point on a slab in our DFT code, with a search for lower electronic states, 2 runs (95 atoms): 53 to 158 s each on 16 vCPUs (AMD EPYC, Intel Xeon).", "rev-vdW-DF2 single point on a slab in our DFT code, with a search for lower electronic states, 2 runs (101 atoms): 122 to 221 s each on 32 vCPUs (AMD EPYC, Intel Xeon).", "rev-vdW-DF2 force constants of an adsorbate by finite differences in our DFT code (101 atoms): 3,943 s on 16 vCPUs (Intel Xeon).", "r²SCAN+rVV10 single point on a slab in our DFT code, with a search for lower electronic states, 2 runs (101 atoms): 168 to 381 s each on 32 vCPUs (AMD EPYC).", "optB88-vdW single point on a slab in our DFT code, with a search for lower electronic states, 2 runs (101 atoms): 165 to 341 s each on 32 vCPUs (AMD EPYC, Intel Xeon).", "RPBE single point on a slab in our DFT code, with a search for lower electronic states, 2 runs (101 atoms): 92 to 164 s each on 32 vCPUs (AMD EPYC, Intel Xeon).", "rev-vdW-DF2 relaxation with a molecule's height held in our DFT code, with the learned potential PET-MAD choosing the steps (101 atoms): 259 s on 16 vCPUs (AMD EPYC)."]}